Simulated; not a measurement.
{"formula": "RhRuTaO6", "space_group": "P4_2nm", "property": "band gap and magnetic moments under pressure", "method": {"name": "r²SCAN, from cells of slightly less and more volume with the shape and atoms relaxed, at 0 K", "program": "dft", "known_error": "In our tests of r²SCAN on nine mostly stiff crystals without moments, the gap's dE/d ln V was on average 1.0 eV from the measured one and its dE/dP 7 meV per GPa, though a soft crystal's error per GPa can be many times that, and those tests say nothing of a magnet's slopes."}, "notes": ["The slopes leave out spin–orbit coupling, which can change them.", "The remaining notes are on the crystal's structure and ground state.", "The magnetic orders were compared without spin–orbit coupling, which is strong on Ru, and can change which is lowest.", "r²SCAN can choose the wrong magnetic order, or give one to a crystal that really has none."], "caution": "The crystal's structure or ground state is in some doubt; see the notes after the results.", "structure": {"cell": {"a": 4.651, "c": 9.143}, "sites": [["Rh", "2a", 0, 0, 0], ["Ru", "2a", 0, 0, 0.3379], ["Ta", "2a", 0, 0, 0.6671], ["O", "4c", 0.1949, 0.1949, 0.1704], ["O", "4c", 0.1977, 0.1977, 0.5067], ["O", "4c", 0.202, 0.202, 0.83]], "relaxed_in": "r²SCAN", "starting_structure": "a calculated one from the Alexandria database"}, "values": {"gap_slope_with_pressure_meV_per_GPa": -5.9, "gap_slope_with_log_volume_eV": 1.51, "least_direct_gap_slope_with_log_volume_eV": 1.28, "log_moment_slope_with_log_volume": 0.5, "hydrostatic_bulk_modulus_GPa": 258}, "ground_state": {"method": "r²SCAN", "program": "dft", "energy_above_hull_meV_per_atom": 25, "band_gap_eV": 0.5, "band_gap_with_spin_orbit_eV": 0.49, "magnetic_order": "antiferromagnetic"}, "notes_on_the_results": {"notes": ["With 2% less and more volume (steps of 0.02 in ln V), and the shape and atoms relaxed, in the same magnetic order, the pressure changes by +5.42 and −4.90 GPa, which is a bulk modulus of 258 GPa. Each 1% of volume changes a by 0.37% and c by 0.26%.", "The r²SCAN gap changes by −30 meV when squeezed and by +31 meV when stretched, so dE/d ln V is 1.51 eV and dE/dP is −5.9 meV per GPa.", "The least direct gap changes by −25 meV when squeezed and by +26 meV when stretched, so its dE/d ln V is 1.28 eV and its dE/dP is −5.0 meV per GPa.", "The integral of the spin density's size, which is 0.21 μB per atom, changes by −1.00% when squeezed and by +0.98% when stretched, so d ln m/d ln V is 0.50.", "The remaining notes are on the crystal's structure and ground state.", "Without a U, the gap in r²SCAN of a compound with moments on an open d shell can be several times too narrow."]}, "run_times": {"this_property": ["r²SCAN relaxation in a fixed cell, 5 runs (36 atoms, 100 k-points, spin-polarised): from 48 s (1 step) to 1.8 min (5 steps) on 16 vCPUs (Intel Xeon), summing to 6.2 min.", "r²SCAN single point with band energies, 3 runs (36 atoms, 100 k-points, bands at 31 k-points, spin-polarised): 51 to 76 s each on 16 vCPUs (Intel Xeon), summing to 3.1 min.", "Together these used 2.5 vCPU-hours."]}}